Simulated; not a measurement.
{"subject": "Segregation of Ta to the coincidence interface of Mo(110) with Si-terminated 3C-SiC(111)", "series": ["Guests at the coincidence interface of Mo(110) with Si-terminated 3C-SiC(111), in which the guest changes", "Ta at the interfaces of Mo (bcc), in which the other material or the faces that meet changes"], "method": "Plane-wave PAW r²SCAN, at a cutoff of 450 eV, with no spin–orbit coupling, zero-point energy or entropy. The periodic cell has 150 sites and one guest for every 0.84 nm² of the interface, 8.2 Å from its images. Its size is fixed, and its second interface, whose atoms are held, is 13.0 Å away across the Mo. The learned potential PET-MAD proposed forms at the interface from 78 starts. r²SCAN relaxed 18 of those forms, mostly the likeliest to be lowest. The perfect crystal, in a cell of 128 sites, was searched likewise. The starts had the guest both on sites and in holes, and an atom that it replaces goes to the perfect crystal. A guest beside a vacancy wasn't tried, and a large one may lie lower there. Nor was it tried on the sites of the SiC or inside that, where it may lie lower. Relaxations ran to 0.015 eV/Å, looser than the program's default, on 5 k-points with a Gaussian smearing of 0.25 eV. Each energy is a single point on 30 k-points, at a smearing of 0.15 eV, with a search for lower electronic states, extrapolated to no smearing. In those the program solves a few k-points and interpolates to the rest, which isn't its default, and the search's trials take a coarser mesh. The other cells' meshes are about as dense. The other methods are such single points on r²SCAN's lowest structures, scaled to their own volume of Mo: PBEsol (390 eV, lengths × 0.9932) and RPBE (390 eV, lengths × 1.008). Neighbours are an element's atoms up to 1.25 times as far as its nearest. A segregation energy is a form's energy less that of the guest's lowest form in the perfect crystal, so a negative one means that the interface binds it. Whether the guest would dissolve or precipitate isn't tested.", "known_errors": "In our tests on 6 cases at interfaces, twice the area moved the lowest segregation energy by 0.04 eV on average (8% of the mean size, and at most 0.11 eV), and the change in the work of separation by 0.07 eV on average (8% of the mean size, and at most 0.18 eV). Harder searches on other potentials found a form over 0.05 eV lower, in the bulk or at the interface, in none of 20 random cases, and on the faces in 4 of 20. None of those tests had a compound wire or SiO2. ", "lab_check": "Too few measurements could be compared to pass or fail our segregation energies at interfaces. Against the only one, a loosely measured enthalpy at Al's interface with Al₂O₃, r²SCAN bound the guest too weakly, by 57% of the measured size.", "clean_interface": {"method": "r²SCAN", "surface_cells_of_wire_and_partner": [6, 5], "angle_between_their_shortest_lattice_vectors_deg": 19.5, "wire_strain_percent": 0, "partner_principal_strains_percent": [2.3, 0.2], "wire_thickness_A": 13.0, "partner_thickness_A": 10.2, "wire_atoms_in_a_full_layer": 12, "wire_atoms_added_at_the_interface": -2, "wires_outer_layers": [{"atoms": 10, "spacing_from_the_partners_first_layer_A": 1.9}], "pairs_across_the_interface": {"Mo-C": {"shortest_A": 2.52, "within_2.76_A": {"pairs_per_nm2": 11.9, "mean_A": 2.53}}, "Mo-Si": {"shortest_A": 2.52, "within_3.18_A": {"pairs_per_nm2": 35.6, "mean_A": 2.62}}}, "work_of_separation_J_m2": 4.15, "parted_face": "The faces keep the interface's own arrangement or number of atoms, so they aren't both perfect.", "work_of_adhesion_against_a_perfect_face_J_m2": 3.71, "work_of_parting_one_layer_within_the_wire_J_m2": 5.89, "found_by": "learned potentials' searches over translations and the number of the wire's atoms, with the lowest forms relaxed in r²SCAN. The orientation and termination were chosen, and the interface was kept sharp."}, "in_the_perfect_crystal": [{"form": "in place of Mo", "r²SCAN": {"site_without_the_guest": {"neighbours": "14 Mo at a mean 2.91 Å", "Voronoi_volume_A3": 15.6}, "guest_to_neighbours_A": {"Mo": [2.75, 2.75, 2.75, 2.75, 2.75, 2.75, 2.75, 2.75, 3.15, 3.15, 3.15, 3.15, 3.15, 3.15]}, "guest_Voronoi_volume_A3": 15.9, "largest_move_of_the_host_A": 0.02, "guest_Bader_charge_e": 0.61, "guest_Hirshfeld_moment_muB": 0.0}, "PBEsol": {"guest_Hirshfeld_moment_muB": 0.0}, "RPBE": {"guest_Hirshfeld_moment_muB": 0.0}}], "at_the_interface": [{"form": "in place of Mo, 0.9 Å from the plane", "such_places_per_nm2": 2.37, "r²SCAN": {"site_without_the_guest": {"neighbours": "1 C at a mean 2.52 Å, 3 Si at a mean 2.63 Å and 8 Mo at a mean 2.99 Å", "Voronoi_volume_A3": 16.7}, "guest_to_neighbours_A": {"C": [2.53], "Si": [2.61, 2.68, 2.73], "Mo": [2.66, 2.87, 2.97, 3.01, 3.04, 3.07, 3.15, 3.23, 3.3, 3.3]}, "guest_Voronoi_volume_A3": 17.1, "largest_move_of_the_host_A": 0.07, "guest_Bader_charge_e": 0.81, "guest_Hirshfeld_moment_muB": 0.0, "segregation_energy_eV": -0.1}, "PBEsol": {"guest_Hirshfeld_moment_muB": 0.0}, "RPBE": {"guest_Hirshfeld_moment_muB": 0.0}}, {"form": "in place of Mo, 1.0 Å from the plane", "such_places_per_nm2": 2.37, "r²SCAN": {"site_without_the_guest": {"neighbours": "6 Mo at a mean 2.93 Å, 1 C at a mean 2.54 Å and 3 Si at a mean 2.63 Å", "Voronoi_volume_A3": 16.4}, "guest_to_neighbours_A": {"C": [2.54], "Mo": [2.57, 2.97, 2.99, 3.01, 3.05, 3.07, 3.18, 3.22], "Si": [2.59, 2.67, 2.74]}, "guest_Voronoi_volume_A3": 16.9, "largest_move_of_the_host_A": 0.1, "guest_Bader_charge_e": 0.83, "guest_Hirshfeld_moment_muB": 0.0, "segregation_energy_eV": -0.01}}, {"form": "in place of Mo, 0.9 Å from the plane (the roomiest site)", "such_places_per_nm2": 2.37, "r²SCAN": {"site_without_the_guest": {"neighbours": "1 C at a mean 2.52 Å, 3 Si at a mean 2.62 Å and 8 Mo at a mean 3.00 Å", "Voronoi_volume_A3": 16.7}, "guest_to_neighbours_A": {"C": [2.52], "Si": [2.64, 2.66, 2.67], "Mo": [2.66, 2.67, 2.98, 3.04, 3.16, 3.22, 3.24, 3.26, 3.28]}, "guest_Voronoi_volume_A3": 17.2, "largest_move_of_the_host_A": 0.07, "guest_Bader_charge_e": 0.84, "guest_Hirshfeld_moment_muB": 0.0, "segregation_energy_eV": 0.03}}, {"form": "in place of Mo, 3.1 Å from the plane", "such_places_per_nm2": 2.37, "r²SCAN": {"site_without_the_guest": {"neighbours": "13 Mo at a mean 2.90 Å", "Voronoi_volume_A3": 16.0}, "guest_to_neighbours_A": {"Mo": [2.65, 2.74, 2.75, 2.75, 2.78, 2.84, 2.85, 2.9, 2.99, 3.02, 3.17, 3.23, 3.23]}, "guest_Voronoi_volume_A3": 16.4, "largest_move_of_the_host_A": 0.05, "guest_Bader_charge_e": 0.61, "guest_Hirshfeld_moment_muB": 0.0, "segregation_energy_eV": 0.1}}, {"form": "in place of Mo, 3.2 Å from the plane", "such_places_per_nm2": 2.37, "r²SCAN": {"site_without_the_guest": {"neighbours": "9 Mo at a mean 2.78 Å", "Voronoi_volume_A3": 16.0}, "guest_to_neighbours_A": {"Mo": [2.57, 2.73, 2.76, 2.77, 2.77, 2.8, 2.84, 3.0, 3.02, 3.11, 3.17]}, "guest_Voronoi_volume_A3": 16.5, "largest_move_of_the_host_A": 0.09, "guest_Bader_charge_e": 0.63, "guest_Hirshfeld_moment_muB": 0.0, "segregation_energy_eV": 0.11}}, {"form": "in place of Mo, 0.9 Å from the plane", "such_places_per_nm2": 2.37, "r²SCAN": {"site_without_the_guest": {"neighbours": "5 Mo at a mean 2.85 Å, 3 Si at a mean 2.63 Å and 1 C at a mean 2.53 Å", "Voronoi_volume_A3": 16.7}, "guest_to_neighbours_A": {"Mo": [2.52, 2.81, 3.0, 3.03, 3.04], "C": [2.53], "Si": [2.6, 2.65, 2.77]}, "guest_Voronoi_volume_A3": 17.4, "largest_move_of_the_host_A": 0.12, "guest_Bader_charge_e": 0.84, "guest_Hirshfeld_moment_muB": 0.0, "segregation_energy_eV": 0.13}}, {"form": "in place of Mo, 0.9 Å from the plane", "such_places_per_nm2": 2.37, "r²SCAN": {"site_without_the_guest": {"neighbours": "3 Mo at a mean 2.71 Å, 1 C at a mean 2.53 Å and 3 Si at a mean 2.62 Å", "Voronoi_volume_A3": 16.5}, "guest_to_neighbours_A": {"C": [2.52], "Mo": [2.54, 2.81, 2.91, 3.06, 3.1, 3.15], "Si": [2.6, 2.66, 2.7]}, "guest_Voronoi_volume_A3": 17.0, "largest_move_of_the_host_A": 0.1, "guest_Bader_charge_e": 0.84, "guest_Hirshfeld_moment_muB": 0.0, "segregation_energy_eV": 0.13}}, {"form": "in place of Mo, 3.2 Å from the plane (the tightest site)", "such_places_per_nm2": 2.37, "r²SCAN": {"site_without_the_guest": {"neighbours": "13 Mo at a mean 2.90 Å", "Voronoi_volume_A3": 15.9}, "guest_to_neighbours_A": {"Mo": [2.66, 2.7, 2.72, 2.73, 2.79, 2.8, 2.81, 2.94, 2.99, 3.14, 3.18, 3.22, 3.23]}, "guest_Voronoi_volume_A3": 16.4, "largest_move_of_the_host_A": 0.07, "guest_Bader_charge_e": 0.6, "guest_Hirshfeld_moment_muB": 0.0, "segregation_energy_eV": 0.18}}, {"form": "in place of Mo, 3.2 Å from the plane", "such_places_per_nm2": 2.37, "r²SCAN": {"site_without_the_guest": {"neighbours": "13 Mo at a mean 2.89 Å", "Voronoi_volume_A3": 15.9}, "guest_to_neighbours_A": {"Mo": [2.67, 2.71, 2.71, 2.77, 2.78, 2.79, 2.81, 2.87, 3.07, 3.13, 3.16, 3.21, 3.21]}, "guest_Voronoi_volume_A3": 16.3, "largest_move_of_the_host_A": 0.07, "guest_Bader_charge_e": 0.58, "guest_Hirshfeld_moment_muB": 0.0, "segregation_energy_eV": 0.18}}, {"form": "in place of Mo, 3.2 Å from the plane", "such_places_per_nm2": 2.37, "r²SCAN": {"site_without_the_guest": {"neighbours": "7 Mo at a mean 2.70 Å", "Voronoi_volume_A3": 16.1}, "guest_to_neighbours_A": {"Mo": [2.55, 2.68, 2.74, 2.77, 2.78, 2.79, 2.85, 3.1, 3.13, 3.15, 3.17]}, "guest_Voronoi_volume_A3": 16.7, "largest_move_of_the_host_A": 0.11, "guest_Bader_charge_e": 0.6, "guest_Hirshfeld_moment_muB": 0.0, "segregation_energy_eV": 0.22}}, {"form": "in place of Mo, 3.2 Å from the plane", "such_places_per_nm2": 2.37, "r²SCAN": {"site_without_the_guest": {"neighbours": "7 Mo at a mean 2.69 Å", "Voronoi_volume_A3": 16.3}, "guest_to_neighbours_A": {"Mo": [2.54, 2.69, 2.72, 2.78, 2.79, 2.8, 2.82, 3.09]}, "guest_Voronoi_volume_A3": 16.9, "largest_move_of_the_host_A": 0.12, "guest_Bader_charge_e": 0.59, "guest_Hirshfeld_moment_muB": 0.0, "segregation_energy_eV": 0.25}}, {"form": "on a site of Mo, whose atom it has pushed into a hole, 0.9 Å from the plane", "such_places_per_nm2": 2.37, "r²SCAN": {"site_without_the_guest": {"neighbours": "1 C at a mean 2.52 Å, 3 Si at a mean 2.63 Å and 8 Mo at a mean 2.99 Å", "Voronoi_volume_A3": 16.7}, "guest_to_neighbours_A": {"C": [2.58], "Mo": [2.65, 2.93, 2.96, 2.98, 3.09, 3.11, 3.11, 3.18, 3.3], "Si": [2.66, 2.72, 2.78]}, "guest_Voronoi_volume_A3": 17.6, "largest_move_of_the_host_but_for_the_pushed_atom_A": 1.23, "guest_Bader_charge_e": 0.85, "guest_Hirshfeld_moment_muB": 0.0, "segregation_energy_eV": 1.87}}], "lowest_form": {"segregation_energy_eV": {"r²SCAN": -0.1, "PBEsol": -0.07, "RPBE": -0.08}, "agreement": "The methods agree on the sign. In r²SCAN, PBEsol and RPBE the interface binds the guest. They span 0.03 eV, or 30% of the largest."}, "cohesion": {"method": "The cell is parted between its two materials by 13 Å of vacuum, with a dipole correction, and relaxed. The change in the work of separation is the guest's energy on the faces less that in its lowest form at the interface (Rice and Wang's measure), so a positive one strengthens it and a negative one embrittles it. This is ideal brittle parting, with no plasticity, and it matters only as far as the guest gathers there. r²SCAN relaxed 15 of the potential's forms on the faces. Some places that would also draw an added Mo atom out of the perfect crystal aren't counted for an added guest. The two materials stay joined at the cell's second interface.", "lab_check": "This sort missed its lab check, of the sign of a guest's effect on adhesion. With the guest in the lowest form that counted on either face, r²SCAN (in some cases r²SCAN+rVV10) had the right sign in 12 of 13 cases where it lowers a measured adhesion, and in 6 of 11 where it raises one (3 of 11 before we found values on oxides' faces unsound, and stopped counting them). With the guest kept on the wire's face those were 9 of 13 and 9 of 11. Most of the measurements are loose, and a bare face can be far more reactive than a real one.", "doubts": ["Some of these results are doubtful; see the notes after them."], "with_the_guest_on_the_face_of_the_wire": {"form": "in place of Mo, 2.2 Å beneath the outermost plane of the face of Mo", "r²SCAN": {"site_without_the_guest": {"neighbours": "14 Mo at a mean 2.88 Å", "Voronoi_volume_A3": 15.3}, "guest_to_neighbours_A": {"Mo": [2.69, 2.69, 2.74, 2.74, 2.75, 2.75, 2.76, 2.76, 3.03, 3.04, 3.15, 3.15, 3.16, 3.17]}, "guest_Voronoi_volume_A3": 15.6, "largest_move_of_the_host_A": 0.05, "guest_Bader_charge_e": 0.69, "guest_Hirshfeld_moment_muB": 0.0, "change_in_work_function_eV": 0.0, "segregation_energy_eV": 0.02}, "PBEsol": {"guest_Hirshfeld_moment_muB": 0.0}, "RPBE": {"guest_Hirshfeld_moment_muB": 0.0}, "change_in_work_of_separation_eV_per_guest": {"r²SCAN": 0.12, "PBEsol": 0.1, "RPBE": 0.1}, "at_this_coverage": {"r²SCAN": {"J_m2": 0.02, "percent_of_the_clean_work": 0.6}}, "agreement": "The methods agree on the sign. In r²SCAN, PBEsol and RPBE it raises the work of separation of the interface. They span 0.02 eV, or 17% of the largest."}, "with_the_guest_on_the_face_of_the_other_material": {"form": "added, 1.7 Å beyond the outermost plane of the face of SiC", "r²SCAN": {"guest_to_neighbours_A": {"C": [2.38], "Si": [2.48, 2.48, 2.48]}, "largest_move_of_the_host_A": 0.06, "guest_Bader_charge_e": 0.65, "guest_Hirshfeld_moment_muB": 1.49, "change_in_work_function_eV": -1.19, "segregation_energy_eV": 1.92}, "PBEsol": {"guest_Hirshfeld_moment_muB": 1.21}, "RPBE": {"guest_Hirshfeld_moment_muB": 1.4}, "change_in_work_of_separation_eV_per_guest": {"r²SCAN": 2.02, "PBEsol": 1.94, "RPBE": 1.79}, "at_this_coverage": {"r²SCAN": {"J_m2": 0.38, "percent_of_the_clean_work": 9.3}}, "agreement": "The methods agree on the sign. In r²SCAN, PBEsol and RPBE it raises the work of this parting, which isn't the easiest. They span 0.23 eV, or 11% of the largest."}, "notes_on_the_results": {"doubts": ["In r²SCAN, PBEsol and RPBE, on the faces, the cell without the guest is magnetic, and the guest can change its moments."]}}, "structure": {"about": "The lowest form at the interface, relaxed in r²SCAN, in Å, from the guest outwards. The interface is normal to z.", "cell": [[-2.729, 7.718, 0.0], [-10.914, 0.0, 0.0], [0.109, -0.55, 23.147]], "atoms": "Ta 0.00 0.00 0.00; C -0.11 -0.03 2.53; Si 1.74 -0.04 1.95; Mo -0.68 -1.25 -2.24; Si -1.06 1.52 1.94; Si -1.03 -1.58 1.97; Mo 1.21 1.37 -2.20; Mo -1.47 1.34 -2.21; Mo -0.25 2.99 0.02; Mo 2.61 1.56 0.04; Mo -0.23 -3.06 0.04; Mo -2.64 -1.71 0.03; Mo 2.03 -1.17 -2.22; Mo 2.81 -1.72 0.04; Mo -2.88 1.60 0.03; C 2.62 1.51 2.55; Si 1.67 3.05 1.92; C -0.13 3.05 2.55; C 2.63 -1.58 2.57; Si 1.68 -3.11 1.92; C -0.12 -3.12 2.57; C -2.85 1.51 2.55; C -2.84 -1.58 2.56; Si -3.74 -0.04 1.91; Mo -3.43 -1.18 -2.24; Si -0.10 -0.03 4.44; Mo 0.30 0.09 -4.46; Mo 3.99 1.34 -2.19; Mo -2.36 -3.74 -2.19; Mo -4.24 1.36 -2.18; Mo -2.35 3.84 -2.21; Si 4.42 1.50 1.93; Mo -2.43 0.09 -4.47; Si 4.44 -1.58 1.96; Mo -0.58 2.64 -4.46; Si -3.79 3.06 1.93; Mo 1.22 -2.49 -4.47; Si -3.77 -3.13 1.92; Mo -1.50 -2.50 -4.45; Mo 3.10 -3.73 -2.19; C 0.81 1.51 5.05; C 0.81 -1.57 5.04; Si 2.62 1.51 4.45; Si -0.11 3.05 4.44; C -1.92 -0.04 5.05; Mo 3.04 0.08 -4.46; Mo 4.79 -1.23 -2.18; Si 2.63 -1.58 4.46; Mo 3.12 3.85 -2.21; Si -0.10 -3.13 4.45; Mo 5.45 -0.01 0.03; Si -2.84 1.51 4.44; Si -2.83 -1.58 4.45; Mo 2.13 2.64 -4.44; C 5.35 -0.04 2.54; Mo 5.19 -3.09 0.04; Mo -3.33 2.64 -4.45; C 3.54 -0.04 5.05; C -1.92 3.04 5.05; C -1.91 -3.13 5.05; Mo 3.95 -2.50 -4.45; Mo -5.73 2.97 0.00; Mo -4.25 -2.49 -4.46; C 5.34 -3.13 2.57; Mo -0.61 -1.21 -6.67; Mo -5.17 0.08 -4.45; C -5.58 3.05 2.55; C 3.54 3.04 5.05; C 3.55 -3.13 5.05; Mo 1.23 1.37 -6.68; Si 5.36 -0.04 4.44; Mo -1.51 1.36 -6.67; C -4.65 1.51 5.05; C -4.64 -1.58 5.04; Mo 2.13 -1.21 -6.65; Si 0.82 -1.58 6.94; Si 0.82 1.51 6.96; Si -1.91 -0.04 6.96; Mo -3.33 -1.21 -6.65; Si 5.36 -3.13 4.45; Si -5.56 3.05 4.44; Mo 0.32 3.94 -6.66; C -0.98 -1.58 7.54; C 1.72 -0.03 7.58; C -1.00 1.49 7.57; Si 3.54 -0.04 6.96; Si -1.91 3.04 6.95; Si -1.91 -3.13 6.95; Mo 3.95 1.36 -6.67; Mo -6.03 2.64 -4.45; Mo -4.23 1.37 -6.69; Mo -2.41 3.93 -6.67; Mo 3.05 3.93 -6.67; C 1.73 -3.13 7.52; Mo 4.85 -1.21 -6.67; C 1.75 3.04 7.57; Si 3.55 3.04 6.95; Si 3.55 -3.13 6.95; C -3.73 -0.03 7.57; Si -4.63 -1.58 6.94; Si -4.64 1.51 6.96; Mo 0.33 0.08 -8.88; C 4.46 1.49 7.57; C 4.48 -1.58 7.55; C -3.73 -3.13 7.52; C -3.71 3.04 7.56; Mo -2.39 0.09 -8.92; Mo -5.15 3.94 -6.66; Mo 1.21 -2.51 -8.88; Mo -0.62 2.64 -8.93; Mo -1.49 -2.49 -8.88; Mo 3.07 0.09 -8.92; Mo 2.12 2.66 -8.89; Si -1.01 -1.59 9.43; Si -0.98 1.52 9.48; Si 1.75 -0.06 9.49; Mo -3.34 2.66 -8.89; Mo 3.97 -2.49 -8.88; Si 1.75 -3.12 9.42; Si 1.73 3.07 9.48; Mo -4.25 -2.51 -8.89; Si -3.70 -0.06 9.49; C -0.09 -0.04 10.20; Mo -5.13 0.08 -8.88; C 2.66 -1.61 9.95; C -0.07 3.07 9.98; C -2.80 -1.61 9.95; C -0.05 -3.11 10.07; Si 4.44 -1.59 9.43; Si -3.71 -3.12 9.42; Si 4.48 1.52 9.48; C 2.68 1.51 10.17; Si -3.72 3.07 9.48; C -2.78 1.51 10.17; Mo -6.07 2.64 -8.93; Mo -0.49 -1.19 -11.12; Mo -1.52 1.36 -11.06; Mo 1.25 1.37 -11.11; Mo 2.20 -1.20 -11.06; C 5.37 -0.04 10.20; Mo -3.26 -1.20 -11.06; Mo 0.24 3.94 -11.05; C -5.53 3.07 9.98; Mo 3.94 1.36 -11.06; C 5.41 -3.11 10.07; Mo -4.21 1.37 -11.11; Mo -2.51 3.95 -11.16; Mo 2.94 3.95 -11.16; Mo 4.97 -1.19 -11.12; Mo -5.22 3.94 -11.05"}, "run_times": ["relaxations with the learned potential PET-MAD, which propose the guest's sites, 3 runs (128 to 150 atoms): 185 to 319 s each on 16 vCPUs (AMD EPYC).", "r²SCAN relaxation, 31 runs (128 to 151 atoms): 153 to 1,534 s each on 8 vCPUs (AMD EPYC, Intel Xeon).", "r²SCAN single point, with a search for lower electronic states, in the DFT code, 3 runs (128 to 150 atoms): 340 to 692 s each on 16 vCPUs (AMD EPYC).", "r²SCAN single point, with a search for lower electronic states, in the DFT code, 3 runs (128 to 150 atoms): 33 to 99 s each on one H200.", "PBEsol stresses of the perfect crystal, for its lattice, in the DFT code (1 atoms): 5 s on 16 vCPUs (AMD EPYC).", "PBEsol single point, with a search for lower electronic states, in the DFT code (128 atoms): 236 s on 16 vCPUs (Intel Xeon).", "PBEsol single point, with a search for lower electronic states, in the DFT code, 3 runs (128 to 150 atoms): 18 to 75 s each on one H200.", "RPBE stresses of the perfect crystal, for its lattice, in the DFT code (1 atoms): 4 s on 16 vCPUs (AMD EPYC).", "RPBE single point, with a search for lower electronic states, in the DFT code (128 atoms): 153 s on 16 vCPUs (AMD EPYC).", "RPBE single point, with a search for lower electronic states, in the DFT code, 3 runs (128 to 150 atoms): 19 to 63 s each on one H200.", "r²SCAN single point, with a search for lower electronic states, in the DFT code, 19 runs (150 to 151 atoms): 34 to 98 s each on one H100.", "PBEsol single point, with a search for lower electronic states, in the DFT code, 4 runs (150 to 151 atoms): 26 to 59 s each on one H100.", "RPBE single point, with a search for lower electronic states, in the DFT code, 4 runs (150 to 151 atoms): 26 to 70 s each on one H100.", "r²SCAN relaxation, 2 runs (150 atoms): 17 to 28 s each on one H200.", "r²SCAN relaxation, 21 runs (150 to 151 atoms): 19 to 56 s each on one H100.", "r²SCAN relaxation (150 atoms): 494 s on 16 vCPUs (AMD EPYC)."]}